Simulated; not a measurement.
{"formula": "GeSe", "space_group": "P6_3mc", "property": "band gap under pressure", "method": {"name": "r²SCAN+rVV10, from cells of slightly less and more volume with the shape and atoms relaxed, at 0 K", "program": "dft", "known_error": "In our tests of r²SCAN on nine mostly stiff crystals without moments, the gap's dE/d ln V was on average 1.0 eV from the measured one and its dE/dP 7 meV per GPa, though a soft crystal's error per GPa can be many times that."}, "notes": ["Its molecules, chains or layers are only weakly bound to one another, so the modulus, and any slope per GPa, is rough."], "caution": "The crystal's structure or ground state is in some doubt; see the notes after the results.", "values": {"gap_slope_with_pressure_meV_per_GPa": null, "gap_slope_with_log_volume_eV": null, "least_direct_gap_slope_with_log_volume_eV": null, "hydrostatic_bulk_modulus_GPa": 24.6}, "measured": ["Measured on GeSe (Pnma): bulk modulus 37.9 GPa."], "structure": {"cell": {"a": 3.753, "c": 15.551}, "sites": [["Ge", "2a", 0, 0, 0], ["Ge", "2b", "1/3", "2/3", 0.1247], ["Se", "2b", "1/3", "2/3", 0.414], ["Se", "2b", "1/3", "2/3", 0.7108]], "relaxed_in": "r²SCAN+rVV10", "starting_structure": "a calculated one from the Open Quantum Materials Database"}, "ground_state": {"method": "r²SCAN+rVV10", "program": "dft", "energy_above_hull_meV_per_atom": 0, "band_gap_eV": 0.08, "magnetic_order": "none"}, "notes_on_the_results": {"notes": ["With 1% less and more volume (steps of 0.01 in ln V), and the shape and atoms relaxed, the pressure changes by +0.26 and −0.24 GPa, which is a bulk modulus of 24.6 GPa. Each 1% of volume changes a by 0.12% and c by 0.77%.", "The r²SCAN+rVV10 gap falls under 0.05 eV, which counts as none, when squeezed, so no slope is given. From the squeezed cell to the stretched one, the conduction bands begin 0.029, 0.081 and 0.133 eV above the top of the valence bands.", "The remaining notes are on the crystal's structure and ground state.", "In r²SCAN+rVV10, a gap as narrow as this crystal's is often half the real one, or less."]}, "run_times": {"this_property": ["r²SCAN+rVV10 relaxation in a fixed cell, 5 runs (8 atoms, 300 k-points): from 7 s (1 step) to 22 s (4 steps) on 16 vCPUs (AMD EPYC), summing to 61 s.", "r²SCAN+rVV10 single point with band energies (8 atoms, 300 k-points, bands at 126 k-points): 15 s on 16 vCPUs (AMD EPYC).", "r²SCAN+rVV10 single point with band energies, 2 runs (8 atoms, 128 k-points, bands at 80 k-points): 19 to 20 s each on 4 vCPUs (AMD EPYC).", "Together these used 23 vCPU-minutes."]}}